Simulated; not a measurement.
{"formula": "Y2Ru2Zn", "space_group": "Immm", "property": "optical response and colour of a metal", "method": {"name": "r²SCAN", "program": "dft", "known_error": "In our tests on 21 metals, its reflectance near 633 nm missed the measured one by 4 percentage points in the median, but by 19 to 28 in copper, TiN and AuAl₂, and in an earlier test by 38 in VN."}, "notes": ["The spectrum is that of independent particles, without local fields or spin–orbit coupling. The free electrons' damping isn't calculated, but taken as 0.1 eV. The transitions between bands are smeared by 0.1 eV, and their lifetimes, which would smooth peaks and dips, are left out.", "A reflectance is a flat surface's at normal incidence, and the colour is that of its mirror reflection in daylight. They and ε are means over polarisations. The film is free-standing and has that mean ε, and the sunlight is AM1.5G. The sphere is far smaller than the wavelength, and a value for a range is a mean over photon energy. The dip is the lowest clear local minimum from 390 to 750 nm, and its place is only rough.", "These are the figures of the magnetic order that is given, and can change much with that order. The plasma energy and colour can be far off if the moments are false.", "The lowest plasmon is taken as the first energy at which ε₁ rises through zero with an ε₂ under 2, or under 5 if that zero is sharp. The strongest peak of energy loss can lie far higher. Over 8 eV ε₁ often grazes zero, so the plasmon can be many eV wide, and another zero could have counted. Its energy hasn't been tested against measurement."], "caution": "The crystal's structure or ground state is in some doubt; see the notes after the results.", "structure": {"cell": {"a": 4.318, "b": 5.487, "c": 8.404}, "sites": [["Y", "4i", 0, 0, 0.2962], ["Ru", "4g", 0, 0.2749, 0], ["Zn", "2b", 0, 0.5, 0.5]], "relaxed_in": "r²SCAN", "starting_structure": "a calculated one from the Open Quantum Materials Database"}, "values": {"unscreened_plasma_energy_of_free_electrons_eV": 4.55, "least_unscreened_plasma_energy_over_polarisations_eV": 3.46, "polarisation_of_plasmon_and_onset": "along b", "lowest_plasmon_eV": 13.2, "interband_onset_eV": null, "reflectance_percent": {"450 nm": 55, "550 nm": 50, "633 nm": 53, "650 nm": 53}, "permittivity_at_633_nm": {"ε1": -0.04, "ε2": 17}, "dip_in_reflectance": {"wavelength_nm": 530, "reflectance_percent": 50}, "interband_ε2": {"0.5 eV": 33, "0.75 eV": 29, "1 eV": 31, "1.25 eV": 30, "1.5 eV": 26, "2 eV": 16, "3 eV": 16, "5 eV": 6.4}, "plasmonic_quality_−ε1/ε2_at_633_nm": 0.0, "colour_CIELAB": {"L*": 77, "a*": 3, "b*": -3, "C*": 4}, "sunlight_absorbed_by_an_opaque_piece_percent": 42, "daylight_through_a_10_nm_film_percent": 27, "width_of_hyperbolic_range_eV": 0.0, "absorption_of_a_small_sphere_in_water_um2_per_um3": {"400 to 700 nm": 14, "700 to 1350 nm": 5.1}, "mean_interband_ε2_from_800_to_2500_nm": 30}, "ground_state": {"method": "r²SCAN", "program": "dft", "energy_above_hull_meV_per_atom": 8, "magnetic_order": "ferromagnetic", "kind_of_order_is_decided_in_this_method": false}, "notes_on_the_results": {"notes": ["The free electrons' plasma energy is 4.55 eV (4.4 along a, 5.5 along b and 3.5 along c). The plasmon is given for light polarised along b, where the crystal conducts best. With the transitions between bands, the lowest plasmon lies at 13.20 eV, where that polarisation's ε₁ rises through zero and ε₂, with the free electrons' part, is 0.96.", "Up to 8 eV, the mean ε₂ of the transitions between bands has a local peak of 20 at 2.7 eV. For light polarised along b, the ε₂ of the transitions between bands is already over 1 at 0.3 eV, the lowest energy that is looked at, so no onset is given. A clear window, in which it stays under 1 just above the plasmon, is looked for only where the plasmon lies under 5 eV.", "At 633 nm, by axis, ε is −2.0 + 18i along a, −6.9 + 16i along b and 8.8 + 16i along c. Depending on the polarisation, it reflects 54% along a, 60% along b and 44% along c, a contrast of 16 points.", "The absorption of a small sphere of it in water has no strong, clear peak between 0.5 and 5 eV, but rises to 80 μm² per μm³ by 5 eV. The sphere's plasmon needs ε₁ near −3.5 and a small ε₂.", "From 0.75 eV to 2.86 eV, ε₁ is negative for one polarisation and positive for another, and that is the widest of several such stretches. But to count as hyperbolic it has to be larger in size than ε₂ in both, and no such range is 0.05 eV wide. Within that stretch it comes nearest at 1.83 eV, where ε is −4.4 + 19i along a, −8.5 + 17i along b and 7.1 + 14i along c.", "The remaining notes are on the crystal's structure and ground state.", "The magnetic order is undecided, since the lowest states are too close to rank with confidence. DFT often gives a metal weak moments that the real one lacks, so this one's may not be real."]}, "run_times": {"this_property": ["r²SCAN single point with independent-particle optics (5 atoms, 1,024 k-points, 50 empty bands, k·p interpolation between the k-points, spin-polarised): 10 min on 4 vCPUs (AMD EPYC)."]}}